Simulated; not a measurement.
{"formula": "LaMgPtAu", "space_group": "R3m", "property": "optical response and colour of a metal", "method": {"name": "r²SCAN", "program": "dft", "known_error": "In our tests on 21 metals, its reflectance near 633 nm missed the measured one by 4 percentage points in the median, but by 19 to 28 in copper, TiN and AuAl₂, and in an earlier test by 38 in VN."}, "notes": ["The spectrum is that of independent particles, without local fields or spin–orbit coupling. The free electrons' damping isn't calculated, but taken as 0.1 eV. The transitions between bands are smeared by 0.1 eV, and their lifetimes, which would smooth peaks and dips, are left out.", "A reflectance is a flat surface's at normal incidence, and the colour is that of its mirror reflection in daylight. They and ε are means over polarisations. The film is free-standing and has that mean ε, and the sunlight is AM1.5G. The sphere is far smaller than the wavelength, and a value for a range is a mean over photon energy. The dip is the lowest clear local minimum from 390 to 750 nm, and its place is only rough.", "r²SCAN puts the filled d bands of Au too high, so any transitions from them begin too low, in a true metal by some tenths of an eV. r²SCAN misplaces the f levels of La, so the transitions from or to them are unreliable.", "The lowest plasmon is taken as the first energy at which ε₁ rises through zero with an ε₂ under 2, or under 5 if that zero is sharp. The strongest peak of energy loss can lie far higher. Over 8 eV ε₁ often grazes zero, so the plasmon can be many eV wide, and another zero could have counted. Its energy hasn't been tested against measurement."], "values": {"unscreened_plasma_energy_of_free_electrons_eV": 4.62, "least_unscreened_plasma_energy_over_polarisations_eV": 3.51, "polarisation_of_plasmon_and_onset": "across c", "lowest_plasmon_eV": 11.05, "interband_onset_eV": null, "reflectance_percent": {"450 nm": 36, "550 nm": 55, "633 nm": 55, "650 nm": 54}, "permittivity_at_633_nm": {"ε1": -4.0, "ε2": 15}, "dip_in_reflectance": {"wavelength_nm": 470, "reflectance_percent": 32}, "interband_ε2": {"0.5 eV": 61, "0.75 eV": 39, "1 eV": 27, "1.25 eV": 24, "1.5 eV": 16, "2 eV": 14, "3 eV": 16, "5 eV": 5.7}, "plasmonic_quality_−ε1/ε2_at_633_nm": 0.27, "colour_CIELAB": {"L*": 78, "a*": 0, "b*": 16, "C*": 16}, "sunlight_absorbed_by_an_opaque_piece_percent": 40, "daylight_through_a_10_nm_film_percent": 39, "width_of_hyperbolic_range_eV": 0.0, "absorption_of_a_small_sphere_in_water_um2_per_um3": {"400 to 700 nm": 21, "700 to 1350 nm": 6.3}, "mean_interband_ε2_from_800_to_2500_nm": 31}, "structure": {"cell": {"a": 4.592, "c": 14.727}, "sites": [["La", "3a", 0, 0, 0], ["Mg", "3a", 0, 0, 0.491], ["Pt", "3a", 0, 0, 0.7854], ["Au", "3a", 0, 0, 0.2134]], "relaxed_in": "r²SCAN", "starting_structure": "a calculated one from the Alexandria database"}, "ground_state": {"method": "r²SCAN", "program": "dft", "energy_above_hull_meV_per_atom": 15, "magnetic_order": "none"}, "notes_on_the_results": {"notes": ["The free electrons' plasma energy is 4.62 eV (5.1 across c and 3.5 along c). The plasmon is given for light polarised across c, where the crystal conducts best. That polarisation's ε₁ first rises through zero at 2.58 eV, but with an ε₂ of 6.1 that is too damped to count as a plasmon. The lowest zero that is sharp, or has little loss, is the plasmon at 11.05 eV.", "Up to 8 eV, the mean ε₂ of the transitions between bands has local peaks of 17 at 3.0 eV and 7.0 at 5.5 eV. For light polarised across c, the ε₂ of the transitions between bands is already over 1 at 0.3 eV, the lowest energy that is looked at, so no onset is given. A clear window, in which it stays under 1 just above the plasmon, is looked for only where the plasmon lies under 5 eV.", "At 633 nm, by axis, ε is −6.2 + 15i across c and 0.35 + 14i along c. Depending on the polarisation, it reflects 59% across c and 48% along c, a contrast of 11 points.", "Between 0.5 and 5 eV, a small sphere of it in water absorbs with its most prominent peak at 2.45 eV, where its cross-section for each volume is 34 μm² per μm³ and ε is −2.9 + 6.2i for the polarisation that absorbs most. By 5 eV that cross-section has risen further, to 62. The sphere's plasmon needs ε₁ near −3.5 and a small ε₂.", "From 0.99 eV to 1.36 eV, ε₁ is negative for one polarisation and positive for another, and that is the widest of several such stretches. But to count as hyperbolic it has to be larger in size than ε₂ in both, and no such range is 0.05 eV wide. Within that stretch it comes nearest at 1.16 eV, where ε is −23 + 28i across c and 3.1 + 26i along c."]}, "run_times": {"this_property": ["r²SCAN single point with independent-particle optics (4 atoms, 675 k-points, 73 bands, k·p interpolation between the k-points): 51 s on 4 vCPUs (AMD EPYC)."]}}